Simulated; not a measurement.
{"formula": "TmAgTe2", "space_group": "P-42_1m", "property": "orbital make-up of the electronic states", "method": {"name": "r²SCAN+rVV10, with Löwdin's projections of the states", "program": "our DFT code", "known_error": "In our tests on 61 crystals, our DFT code and VASP agreed within 0.05 eV on a centre and 1 point on a share nine times in ten, but another choice of orbitals often changes a share by 10 to 60% of itself, and typically moves a centre by 0.1 eV, or by 0.3 for an early metal's d and 0.7 for a metal's p."}, "notes": ["Our DFT code projects the states on free atoms' orbitals, made orthogonal by Löwdin's method, and our own script averages over energy, so counts and shares are approximate.", "A shell's centre is the mean energy of the middle 80% of its filled states, over all its element's atoms, and its marks are the means around their 10% and 90% points. Its count includes its share of the bonds, so a formally empty shell has one too.", "Energies are from the valence-band top, and states are counted down to −12 eV, or −17 for Tm 5d, Te 5s and Te 5p. A shell may have gaps between its marks, so its centre is a mean and needn't be a level. Weight in a distant band can pull a mark far out, and the centre too.", "The shares of the highest filled and the lowest empty state are means over any states that are degenerate with them. Those within 0.3 eV can differ, since a flatter band nearby can outweigh that state.", "The rest of the states lies in shells that aren't named, such as most elements' outer s, or in no orbital, as between the atoms. Most metals' empty p shells aren't projected on, so their neighbours' counts and shares take in part of that weight.", "The d shell of Tm is wide enough to take in part of the neighbours' states, so its weight in the filled states can be too high.", "These states are calculated without spin–orbit coupling, which would split Te 5p.", "The remaining notes are on the crystal's structure and ground state.", "Tm is calculated as trivalent, with its 4f electrons held in the core, so their moment and levels are left out. Its PAW file is pslibrary's, regenerated with an added f projector that was set by agreement with VASP.", "Tm's empty 4f level may really lie below the conduction band, and narrow the gap.", "r²SCAN+rVV10 puts Cu's and Ag's filled d levels too high, so such a compound's gap is typically 0.6 to 1.1 eV too narrow, and can close.", "The ground state's values with spin–orbit coupling are our DFT code's without it, plus the changes that VASP finds in r²SCAN, since our DFT code can't add it with our PAW files that hold 4f electrons in the core."], "structure": {"cell": {"a": 7.041, "c": 4.57}, "sites": [["Ag", "2a", 0, 0, 0], ["Tm", "2c", 0, 0.5, 0.1973], ["Te", "4e", 0.2023, 0.7023, 0.7096]], "relaxed_in": "r²SCAN+rVV10", "starting_structure": "a calculated one from the Materials Project"}, "values": {"filled_shells": {"Ag 4d": {"electrons_per_atom": 9.9, "centre_eV": -4.22, "lower_mark_eV": -4.9, "upper_mark_eV": -2.7}, "Tm 5d": {"electrons_per_atom": 1.9, "centre_eV": null, "lower_mark_eV": null, "upper_mark_eV": -1.3}, "Te 5s": {"electrons_per_atom": 1.7, "centre_eV": -11.22, "lower_mark_eV": -11.7, "upper_mark_eV": -9.4}, "Te 5p": {"electrons_per_atom": 4.6, "centre_eV": -2.75, "lower_mark_eV": -4.8, "upper_mark_eV": -0.9}}, "shares_within_0.3_eV_of_the_valence_band_top_percent": {"Te 5p": 82, "Ag 4d": 11, "Tm 5d": 2, "the rest": 4}, "shares_within_0.3_eV_of_the_conduction_band_bottom_percent": {"Tm 5d": 71, "Te 5p": 4, "Ag 4d": 1, "Te 5s": 1, "the rest": 23}, "shares_of_the_highest_filled_state_percent": {"Te 5p": 84, "Ag 4d": 11, "Tm 5d": 1, "the rest": 3}, "shares_of_the_lowest_empty_state_percent": {"Tm 5d": 64, "Te 5s": 3, "Te 5p": 2, "Ag 4d": 1, "the rest": 30}}, "ground_state": {"method": "r²SCAN+rVV10", "program": "our DFT code", "energy_above_hull_meV_per_atom": 0, "magnetic_order_without_4f_moments": "none"}, "notes_on_the_results": {"notes": ["Part of Tm 5d lies far down, among the s bands, which pull its lower mark down to −9.9 eV, and can pull its centre too, which comes out at −3.40 eV, so neither is given as a value."]}, "run_times": {"this_property": ["Our DFT code, r²SCAN+rVV10 single point with density of states (8 atoms, 96 k-points, 768-point k-mesh for the density of states): 26 s on 16 vCPUs (AMD EPYC)."]}}